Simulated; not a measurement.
{"formula": "SiC", "space_group": "R3m", "property": "point defect", "of": {"defect": "interstitial C"}, "method": {"name": "r²SCAN supercell at one k-point, searched from several starting structures in PBEsol, corrected for its size, and set against HSE06's band edges", "program": "VASP 6.6.1, with our DFT code for the band edges and the permittivity, and pydefect 0.10.1 for the correction", "known_error": "This sort of defect wasn't checked systematically, but donors' levels deeper than 0.1 eV were 0.4 eV from measured ones on average, and anion vacancies' 0.6 eV; formation energies were 0.5 eV off for Schottky and Frenkel pairs, nearly all in halides, and a like calculation of neutral oxygen vacancies was 0.8 eV off."}, "notes": ["Charges from +4 to −2 were calculated, in a supercell of 120 atoms whose images lie 10.7 Å apart. There, at one mean-value k-point, away from Γ, VASP relaxed 31 defect structures with PBEsol, and then, with r²SCAN, the best at each charge that the defect held. A relaxation stops, often at its first step in the second functional, once it is predicted to gain under 4 meV more in the first or 8 meV in the second, and that gain is counted. One that runs out of steps may have up to 50 meV left. The size correction (after Kumagai and Oba) uses a static permittivity of 9.8 to 10.3 by axis.", "The remaining notes are on the crystal's structure and ground state.", "The gap in r²SCAN is typically 20 to 30% too narrow, by our tests."], "caution": "Some of these results are doubtful; see the notes after them.", "structure": {"cell": {"a": 3.078, "c": 37.775}, "sites": [["Si", "3a", 0, 0, 0], ["Si", "3a", 0, 0, 0.1334], ["Si", "3a", 0, 0, 0.2668], ["Si", "3a", 0, 0, 0.5334], ["Si", "3a", 0, 0, 0.7334], ["C", "3a", 0, 0, 0.05], ["C", "3a", 0, 0, 0.1833], ["C", "3a", 0, 0, 0.3167], ["C", "3a", 0, 0, 0.5835], ["C", "3a", 0, 0, 0.7835]], "relaxed_in": "r²SCAN", "starting_structure": "a calculated one from the Materials Project"}, "values": {"host_band_gap_eV": 2.85, "stable_charges": [2, 1, 0, -1], "transition_levels": [{"charges": "+2/+1", "above_valence_band_eV": 0.95, "below_conduction_band_eV": 1.91}, {"charges": "+1/0", "above_valence_band_eV": 1.66, "below_conduction_band_eV": 1.2}, {"charges": "0/-1", "above_valence_band_eV": 2.74, "below_conduction_band_eV": 0.11}], "formation_energy_with_fermi_level_at_valence_band_top_eV": {"+2": 3.87, "+1": 4.82, "0": 6.48, "-1": 9.22, "-2": 12.25}, "formation_energy_with_fermi_level_in_mid_gap_eV": 6.25, "growth_for_these_energies": {"favours_the_defect": "most", "chemical_potentials_from_elements_at_0_K_eV": {"C": 0.0}, "in_equilibrium_with": ["elemental C"]}, "opposite_growth": {"chemical_potentials_from_elements_at_0_K_eV": {"C": -0.6}, "in_equilibrium_with": ["elemental Si"], "adds_to_formation_energy_eV": 0.6}, "unpaired_electrons": {"+2": 0, "+1": 1, "0": 2, "-1": 1}, "capture_of_a_carrier": {"charge_before": 0, "captures": "hole", "zero_phonon_line_eV": 1.66, "relaxation_energy_eV": 0.42, "mean_phonon_energy_meV": 114, "huang_rhys_factor": 3.6, "classical_barrier_to_nonradiative_capture_eV": 0.93, "emission_peak_if_radiative_eV": 1.24, "emission_width_at_300_K_eV": 0.52}}, "ground_state": {"method": "r²SCAN", "program": "our DFT code", "energy_above_hull_meV_per_atom": 0, "magnetic_order": "none"}, "notes_on_the_results": {"notes": ["Aligned by the mean electrostatic potential, HSE06's valence-band top lies 0.49 eV below r²SCAN's, and its conduction-band bottom 0.03 eV above r²SCAN's, whose gap is 2.34 eV with the supercell's settings. Unless it is said below, a deep level stays put while those edges move, so its depth changes by that edge's shift.", "At a charge of +2, it has 1 C at 1.27 Å. At a charge of +1, with one unpaired electron and 55% of the atoms' spin on one C, it has 1 C at 1.32 Å. At a charge of 0, with two unpaired electrons and 68% of the atoms' spin on two C, it has 1 C at 1.36 Å. At a charge of −1, with one unpaired electron and 61% of the atoms' spin on two C, it has 1 C at 1.42 Å, and one C atom has moved 0.8 Å away from it.", "At a charge of 0 the defect can capture a hole from the valence-band top, which frees 1.66 eV. The atoms then move, by 0.9 amu^½ Å in mass-weighted distance, and give 0.42 eV to phonons, so the emission peaks at 1.24 eV. Of that relaxation, 0.09 eV is the correction for the cell's size, mostly for the ions' polarisation beyond it. The motion and its forces are only those within the cell. By the forces that set off that motion, the phonons' mean energy is 114 meV, and so the Huang–Rhys factor is 3.6. That makes the band 0.51 eV wide at half its height in the cold, and 0.52 eV at 300 K. The two states' parabolas cross 0.93 eV up, which is the classical barrier to capture without light. Any error in HSE06's gap passes into these energies. Stiff modes rule the phonons' mean energy, so the Huang–Rhys factor is a lower bound. In our tests in GaN, this method's emission peaks were 0.15 to 0.9 eV too low.", "With the Fermi level at the valence-band top, the formation energy is 5.33 eV at a charge of +4 and 5.24 eV at +3. By these runs those charges are never stable, and in a larger cell the defect may not keep them.", "The level (0/−1) lies so near the conduction-band bottom that the charge −1 may not be stable. Each charge's spin was chosen in PBEsol, at a k-point that splits degenerate levels, so a higher one may be the true one. Only its likeliest places were calculated, so a lower one may have been missed. Only the nearest neighbours are listed, so longer bonds may be left out. HSE06 often makes so wide a gap too narrow, by a few tenths of an eV or, in the widest, by over 2 eV, so levels may lie further from one edge or both than is given, and one just inside the true gap may be missed. The edges' error also passes into the formation energies of charged states, and of those with a shallow or localised carrier.", "The remaining notes are on the crystal's structure and ground state.", "Another structure of this formula is level with the crystal within the error of its estimate. The estimate rests on a stored DFT result in VASP's r²SCAN, shifted by a fit to the scale of our DFT code's r²SCAN. Only the shift depends on a structure that a learned potential relaxed."]}, "run_times": {"this_property": ["Our DFT code, r²SCAN single point (10 atoms, 121 k-points): 5 s on 4 vCPUs (AMD EPYC).", "Our DFT code, HSE06 single point with band energies (10 atoms, 121 k-points, bands at 2 k-points): 2.6 min on 16 vCPUs (AMD EPYC).", "Our DFT code, r²SCAN single point with band energies (10 atoms, 200 k-points, bands at 4 k-points): 7 s on 4 vCPUs (AMD EPYC).", "Our DFT code, r²SCAN DFPT Γ-point phonons, permittivity and Born charges with their ground state (10 atoms, 121 k-points, 256-point k-mesh for the density and further k-points of its own for the field's response): 18 s on 16 vCPUs (AMD EPYC).", "pydefect, finite-size charge corrections, 32 runs: 2 to 3 s each on 4 vCPUs (Intel Xeon), summing to 69 s.", "Its runs, timed or not, include those on the perfect crystal, and any on an element, but not those behind its hull of competing phases."]}}